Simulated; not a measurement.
{"property": "XPS core-level shifts at a defect", "host": "bulk hexagonal BN", "formula": "BN", "space_group": "P6_3/mmc", "defect": "Al on a site of B next to O on a site of N", "symbol": "Al_B–O_N(-1)", "charge": -1, "series": ["Core-level shifts of Al in bulk hexagonal BN", "Core-level shifts of O in bulk hexagonal BN", "Core-level shifts of the host's atoms around a guest on a site of B next to O on a site of N in bulk hexagonal BN"], "method": "Every value is calculated by DFT, and not measured, in the plane-wave PAW program VASP 6.6.1. The cell has 168 sites, on the measured lattice (Wyckoff, Crystal Structures, volume 1, 1963), with one mean-value k-point, a cutoff of 410 eV and the PAW files Al_GW, B_GW, N and O. The start is the lowest state of this charge in an earlier search of many sites, shapes and spins, in r²SCAN and HSE06. Its relaxation is in the meta-GGA r²SCAN, as a closed shell. That state's bonds, charges and core levels are used to choose at most three atoms, within 5.5 Å of the defect. On that structure, r²SCAN, the screened hybrid HSE06 and the GGA PBEsol give each one's binding energy as the difference of two total energies (ΔSCF), without and with a whole core hole. Its electron leaves the cell, the valence electrons relax, and the atoms and the other core electrons are held. The hole has no spin, and there is no spin–orbit coupling. Such an energy holds a constant of the PAW file, so only its shift is given, from a reference in the same supercell. Our own code aligns each cell with the perfect one by its far atoms' core levels, and takes out the potential of a charged defect's images, as Kumagai and Oba's point charges (Phys. Rev. B 89, 195205) in the crystal's calculated static permittivity. Bader charges are from critic2, with the smooth valence density summed in the whole density's basins, so they can differ from all-electron ones. The warm-ups start from neutral atoms' density, which in a charged cell draws a harmless warning from VASP's mixer (BRMIX).", "definitions": "A positive shift is to a higher binding energy. It's that between two peaks of one sample, with one Fermi level, in the limit of few defects. A defect that moves the Fermi level also moves all the peaks together, which isn't counted. A charged defect's own potential is counted, with no screening by free carriers or by a nearby defect of the other sign. The initial-state part is from the Kohn–Sham core level in the ground state, and the screening part is the rest, which is negative where the electrons screen the hole better than at the reference. The final state is the one that an SCF with a closed shell reached, and there are no satellites, widths or intensities. Few atoms lie beside a dilute defect, so a shift doesn't show that its peak could be seen. A small v is a vacancy.", "lab_check": "This method missed its lab check, whose mark was a mean miss of 25%. On 36 shifts of a host's atom with one or two known bonds changed, r²SCAN's mean miss was 0.63 eV, or 56% of the measured shifts' mean size (59% in HSE06 and 52% in PBEsol). Of the 34 that were measured at 0.3 eV or more, it gave 33 the right sign and 1 almost no shift, but it gave the smaller shift of Si–H in silicon the wrong sign. All are lines of O, C, Si, Ge or As, so no metal's line was checked, and none was measured at a lone defect in a bulk crystal. They are of the same bond at a surface, at an interface or in a film, where its strain, screening and charge differ. Our shift was too large in 13 of the 14 where our defect was charged (mostly O–H), and too small in 15 of the 22 where it was neutral. On 6 shifts between two forms of a guest, mostly in heavily doped or implanted samples, r²SCAN's mean miss was 2.55 eV (89%), with every sign right. Most of that miss is from two shifts in SiO₂ between forms of opposite charge, which it made about 2.5 times too large.", "known_error": "In our tests in r²SCAN, a cell about twice as large moved 35 shifts at 16 charged defects by a mean 0.02 eV (1.5% of their mean size) and at most 0.08, and 12 shifts at 6 neutral ones by a mean 0.04 eV (6%) and at most 0.15, at a deep defect in silicon. A cutoff of 600 eV with harder PAW files for the light elements moved 20 shifts by a mean 0.01 eV (0.7%). Like atoms' core levels in the perfect cells differ by up to 0.04 eV, and mostly by under 0.01, so a shift of under 0.1 eV means little. Searching 61 defects again, with three times the random moves, found a lower state at 7 of their 183 stable charges (4%).", "notes": ["In our tests on a few gas molecules, the frozen core of this PAW file for Al put two Al 2p shifts a mean 0.15 eV (12%) off all-electron ΔSCF's in PySCF.", "In our test on one pair of gas molecules, the frozen core of this PAW file for B made the B 1s shift 7% larger than all-electron ΔSCF's in PySCF."], "lines": [{"line": "Al 2p", "atom": "Al1", "which": "the defect's own Al", "neighbours_in_r²SCAN": "2 N at 1.82 Å, 1 O at 1.91 Å and 1 B at 2.16 Å", "Bader_charge_in_r²SCAN_e": 2.21, "against": "the line of Al_B(0) in the same crystal", "shift_eV": {"r²SCAN": -1.43, "HSE06": -1.42, "PBEsol": -1.32}, "agreement_between_methods": "The three methods agree on the sign. They span 0.11 eV, or 8% of their mean size.", "parts_in_r²SCAN_eV": {"initial_state": -1.15, "screening": -0.28}, "alignment_and_images_included_in_r²SCAN_eV": -0.69, "reference_sites_in_r²SCAN": [{"neighbours": "4 N at 1.75 to 2.09 Å", "Bader_charge_e": 2.4}]}, {"line": "O 1s", "atom": "O2", "which": "the defect's own O", "neighbours_in_r²SCAN": "2 B at 1.43 Å and 1 Al at 1.91 Å", "Bader_charge_in_r²SCAN_e": -1.68, "against": "the line of O_N(+1) in the same crystal", "shift_eV": {"r²SCAN": -3.63, "HSE06": -3.7, "PBEsol": -3.58}, "agreement_between_methods": "The three methods agree on the sign. They span 0.12 eV, or 3% of their mean size.", "parts_in_r²SCAN_eV": {"initial_state": -3.55, "screening": -0.08}, "alignment_and_images_included_in_r²SCAN_eV": -1.29, "reference_sites_in_r²SCAN": [{"neighbours": "3 B at 1.49 Å", "Bader_charge_e": -1.62}]}, {"line": "B 1s", "atom": "B4", "which": "the B whose bonds the defect changes most, or one of several such, which is on or near a site of its own, 1.4 Å from the nearest part of the defect", "neighbours_in_r²SCAN": "2 N at 1.42 to 1.44 Å and 1 O at 1.43 Å", "Bader_charge_in_r²SCAN_e": 2.25, "against": "the line of B in the perfect crystal", "note": "With the hole the lowest empty level lies only 0.14 eV in r²SCAN and 0.08 eV in PBEsol above the highest filled one, at this k-point, and the far atoms feel only part of the charge that they do of a hole in the perfect crystal (67% in PBEsol). So some charge may have fallen towards that hole, or another final state may lie close by, and this shift is less sure.", "shift_eV": {"r²SCAN": 0.48, "HSE06": 0.57, "PBEsol": 0.4}, "agreement_between_methods": "The three methods agree on the sign. They span 0.17 eV, or 35% of their mean size.", "parts_in_r²SCAN_eV": {"initial_state": 0.59, "screening": -0.11}, "alignment_and_images_included_in_r²SCAN_eV": -0.59, "reference_sites_in_r²SCAN": [{"neighbours": "3 N at 1.45 Å", "Bader_charge_e": 2.22}]}], "structure_in_r²SCAN": {"shape": "One Al lies between the sites, with 2 N at 1.82 Å, 1 O at 1.91 Å and 1 B at 2.16 Å. One O lies 0.52 Å from a 3-fold site of N, with 2 B at 1.43 Å and 1 Al at 1.91 Å. A 3-fold site of B is empty, 1.02 Å from the Al and 1.78 Å from the O. Those two atoms are 1.91 Å apart.", "largest_force_eV_per_Å": 0.02, "triplet_above_the_closed_shell_at_this_structure_and_k_point_eV": 2.48, "nearest_and_most_shifted_atoms": {"columns": "atom, x, y and z (Å from the defect's middle), Bader charge (e), and initial-state shift (eV; Al 2p, B 1s, N 1s and O 1s) from its own site in the perfect crystal, or for one of the defect's own atoms from its reference", "rows": ["Al1 -0.270 0.159 -0.770 +2.21 -1.15", "O2 0.886 -0.503 0.605 -1.68 -3.55", "B3 2.067 0.278 0.393 +2.25 +0.59", "B4 0.798 -1.917 0.397 +2.25 +0.59", "N5 -1.826 -0.503 -0.103 -2.24 -2.02", "N6 -0.470 1.842 -0.110 -2.24 -2.01", "B7 0.578 -0.344 -2.692 +1.06 -2.16", "B8 -3.006 0.269 0.017 +2.22 -1.04", "B9 -1.729 2.479 0.016 +2.22 -1.02", "N10 3.292 -0.443 0.310 -2.23 -0.26", "N11 2.035 -2.618 0.311 -2.23 -0.25", "N12 1.999 1.715 0.275 -2.22 -0.29", "N13 -0.481 -2.576 0.285 -2.22 -0.30", "B14 -1.786 -1.879 0.153 +2.22 -0.91", "B15 0.741 2.495 0.143 +2.22 -0.89", "N16 -0.665 0.372 -3.330 -2.22 -1.45", "N17 1.887 0.361 -3.094 -2.21 -1.58", "N18 0.620 -1.831 -3.090 -2.21 -1.58", "B19 3.108 -0.359 -3.128 +2.21 -1.13", "B20 1.854 -2.530 -3.129 +2.21 -1.12"]}, "references": {"Al_B(0)": "One Al lies 0.96 Å from a 3-fold site of B, with 4 N at 1.75 to 2.09 Å.", "O_N(+1)": "One O lies on a 3-fold site of N, with 3 B at 1.49 Å."}, "primitive_cell_Å": ["2.5040 0.0000 0.0000", "-1.2520 2.1685 0.0000", "0.0000 0.0000 6.6610"], "supercell_matrix": [[-2, 3, -1], [-2, 3, 1], [5, 3, -1]], "nearest_image_Å": 12.8}, "run_times": ["r²SCAN relaxation in VASP, with core levels and a triplet's single point, 3 runs (168 atoms): 354 to 542 s each on 16 vCPUs (AMD EPYC, Intel Xeon).", "r²SCAN relaxation of the perfect cell in VASP, with core levels (168 atoms): 107 s on 16 vCPUs (AMD EPYC).", "r²SCAN single point in VASP, and its Bader charges in critic2, 4 runs (168 atoms): 127 to 213 s each on 16 vCPUs (AMD EPYC, Intel Xeon).", "r²SCAN single points without a core hole and with each, in VASP, from a semilocal warm-up, 5 runs (168 atoms): 296 to 498 s each on 16 vCPUs (AMD EPYC, Intel Xeon).", "HSE06 single point without a core hole, in VASP, from a semilocal warm-up, 4 runs (168 atoms): 479 to 569 s each on 16 vCPUs (AMD EPYC, Intel Xeon).", "HSE06 single point with a core hole, in VASP, from a semilocal warm-up, 7 runs (168 atoms): 361 to 4,810 s each on 16 vCPUs (AMD EPYC, Intel Xeon).", "PBEsol single points without a core hole and with each, in VASP, from a semilocal warm-up, 5 runs (168 atoms): 113 to 255 s each on 16 vCPUs (AMD EPYC, Intel Xeon).", "PBEsol single point without a core hole, in VASP, from a semilocal warm-up (168 atoms): 57 s on 16 vCPUs (AMD EPYC)."]}